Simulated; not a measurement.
{"formula": "MgIr2B2", "space_group": "I4/mmm", "property": "Bader charges", "method": {"name": "r²SCAN, with Bader's analysis of the density", "program": "our DFT code", "known_error": "In our tests on over 100 crystals, our DFT code's and VASP's mean charges of an element differed by 0.01 e in the median, and by about 0.3 e at most, in perchlorates, where our DFT code's match a calculation with all the electrons."}, "notes": ["A Bader charge is not an oxidation state: in a salt it's usually smaller, and in an alloy it also counts how the atoms share the space.", "Our own script averages the atoms' charges, and gives any maximum of the density on a bond between two like atoms of a non-metal or metalloid to those atoms.", "Electrons between the atoms, as in an electride, count as an atom's unless the density has a maximum there.", "The values leave out spin–orbit coupling."], "structure": {"cell": {"a": 3.825, "c": 8.144}, "sites": [["Mg", "2a", 0, 0, 0], ["Ir", "4d", 0, 0.5, 0.25], ["B", "4e", 0, 0, 0.3848]], "relaxed_in": "r²SCAN", "starting_structure": "a calculated one from the Open Quantum Materials Database"}, "values": {"mean_charges_e": {"Mg": 1.67, "Ir": -0.89, "B": 0.05}, "mean_basin_volumes_Å3": {"Mg": 5.2, "Ir": 19.0, "B": 8.2}}, "ground_state": {"method": "r²SCAN", "program": "our DFT code", "energy_above_hull_meV_per_atom": 12, "magnetic_order": "none"}, "notes_on_the_results": {"notes": ["The remaining notes are on the crystal's structure and ground state.", "The crystal lies 12 meV per atom above another structure of this formula, one built by analogy with a form of CaIr₂B₂, in space group Fddd."]}, "run_times": {"this_property": ["Our DFT code, r²SCAN single point with Bader charges (5 atoms, 1,600 k-points): 15 s on 4 vCPUs (AMD EPYC)."]}}